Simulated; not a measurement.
{"formula": "ZnFeGe2O6", "space_group": "P2_1/c", "property": "relaxed structure and formation energy", "method": {"name": "r²SCAN+U (U = 2.5 eV on Fe)", "program": "dft", "known_error": "On oxides and halides with a U in our tests, it missed measured formation enthalpies by 0.03 eV per atom and volumes by 1% on average. Its competing phases and elements may have used any of our builds. Put on one zero, their energies agreed within 0.13 meV per atom in nine of ten, but about one magnetic run in fifty ended in another state."}, "notes": ["A learned potential took the relaxation's first steps, and DFT finished it. No distortion of lower symmetry was looked for, except any that an order of spins or orbitals brings, so the crystal may be unstable against one.", "The hull is built from a list of measured and predicted phases of these elements, in the same method. Most of those were relaxed by a learned potential and then loosely by DFT, which in a few left the potential's cell as it was.", "The energies of the metals with a U, and of O₂, F₂ and Cl₂, each have a shift that is fitted to measured formation enthalpies.", "A label such as Ge1 counts that element's sites, in the structure's order.", "The formation energy is relative to hcp Zn, Fe's fitted energy, diamond Ge and O₂'s fitted energy.", "In our tests on oxides, the gap in r²SCAN with a U missed measured ones by 0.5 eV on average, and was about as often too wide as too narrow.", "r²SCAN+U can choose the wrong magnetic order, or give one to a crystal that really has none."], "caution": "Some of these results are doubtful; see the notes after them.", "values": {"formation_energy_eV_per_atom": -1.791, "energy_above_hull_meV_per_atom": 29, "band_gap_eV": 1.11, "gap_is_direct": true, "least_direct_gap_eV": 1.11, "density_g_per_cm3": 5.11, "volume_Å3_per_atom": 11.78, "magnetic_order": "antiferromagnetic", "kind_of_order_is_decided_in_this_method": true, "net_moment_μB_per_formula_unit": 0.0, "dimensions_of_bonding": 3, "is_polar": false, "nearest_neighbours_Å": {"Ge–O": 1.72, "Zn–O": 1.95, "Fe–O": 2.06}, "neighbours": {"Zn": "6 O (4 at 1.95 to 2.09 and 2 at 2.35 to 2.49 Å) [ZnO₆ octahedron, uneven bonds, angles 73 to 107°]", "Fe": "6 O at 2.06 to 2.22 Å [FeO₆ octahedron, angles 80 to 102°]", "Ge1 and Ge2": "4 O at 1.72 to 1.79 Å [GeO₄ tetrahedron, angles 97 to 118°]", "O1 and O6": "2 Ge at 1.76 to 1.79 Å (122 to 129° apart) and 1 Zn at 2.35 to 2.49 Å", "O2 and O4": "1 Ge at 1.74 to 1.75 Å, 1 Zn at 2.07 to 2.09 Å and 2 Fe at 2.12 to 2.22 Å", "O3 and O5": "1 Ge at 1.72 to 1.73 Å, 1 Zn at 1.95 to 2.02 Å and 1 Fe at 2.06 to 2.13 Å"}, "shortest_distances_of_other_pairs_Å": {"Zn–Ge": 2.91, "Zn–Fe": 3.05, "Ge–Ge": 3.14, "Fe–Fe": 3.23, "Fe–Ge": 3.4}, "lowest_mixture_of_other_formulas": [{"formula": "Fe2GeO4", "space_group": "Fd-3m", "share_of_atoms": 0.35, "formation_energy_eV_per_atom": -1.718, "structure_is_from": "the Materials Project"}, {"formula": "Zn2GeO4", "space_group": "P4_122", "share_of_atoms": 0.35, "formation_energy_eV_per_atom": -1.838, "structure_is_from": "Alexandria"}, {"formula": "GeO2", "space_group": "P4_2/mnm", "share_of_atoms": 0.3, "formation_energy_eV_per_atom": -1.917, "structure_is_from": "the Materials Project"}], "energy_above_that_mixture_meV_per_atom": 29}, "structure": {"cell": {"a": 9.703, "b": 9.204, "c": 5.431, "beta": 103.61}, "sites": [["Zn", "4e", 0.2437, 0.002, 0.4589], ["Fe", "4e", 0.2475, 0.6546, 0.4662], ["Ge", "4e", 0.058, 0.1647, 0.8155], ["Ge", "4e", 0.4522, 0.1587, 0.2555], ["O", "4e", 0.1108, 0.1827, 0.1534], ["O", "4e", 0.1278, 0.6663, 0.7587], ["O", "4e", 0.1416, 0.0147, 0.7282], ["O", "4e", 0.364, 0.6604, 0.1811], ["O", "4e", 0.3691, 0.5087, 0.7111], ["O", "4e", 0.3813, 0.2153, 0.514]], "relaxed_in": "r²SCAN+U (U = 2.5 eV on Fe)", "before_relaxation": {"source": "a calculated one from the Materials Project", "space_group": "P2_1/c", "cell": {"a": 9.844, "b": 9.25, "c": 5.508, "beta": 102.93}, "sites": [["Zn", "4e", 0.2474, 0.0047, 0.4515], ["Fe", "4e", 0.2453, 0.6554, 0.4589], ["Ge", "4e", 0.0565, 0.1629, 0.8126], ["Ge", "4e", 0.4551, 0.1583, 0.2355], ["O", "4e", 0.1088, 0.1829, 0.1491], ["O", "4e", 0.1285, 0.6633, 0.7501], ["O", "4e", 0.1404, 0.0129, 0.7222], ["O", "4e", 0.362, 0.6616, 0.18], ["O", "4e", 0.3752, 0.5116, 0.7004], ["O", "4e", 0.382, 0.2196, 0.4898]]}}, "notes_on_the_results": {"notes": ["Through its 6 O, Zn shares edges with 3 Fe and 1 Ge, and corners with 6 Ge. Through its 6 O, Fe shares edges with 3 Zn and 2 Fe, and corners with 6 Ge. Through its 4 O, Ge1 shares corners with 4 Zn, 3 Fe and 2 Ge (Ge–O–Ge 122°). Through its 4 O, Ge2 shares an edge with 1 Zn, and corners with 2 Zn, 3 Fe and 2 Ge (Ge–O–Ge 129°).", "The Zn₂GeO₄ in the mixture lies 8 meV per atom below a measured form, which is in space group R-3 (COD 9014631).", "Another structure of this formula, one from the Materials Project in space group C2/c, lies 3 meV per atom below the crystal, which counts as a tie, and its volume is about 4% smaller.", "Occupations of the d shells' natural orbitals, out of 1 for each spin, with U = 2.5 eV on Fe: Fe, majority 1.00 × 3, 0.99 × 2 and minority 0.99, 0.11, 0.08, 0.03 × 2.", "The electrons with a U may settle in several states, and this is the lowest that a search found in this cell.", "The band gap is direct, at Γ. The valence bands are as high at the zone-boundary point k = (0.5, 0.5, 0), to within 0.01 eV. Here k is in the reciprocal axes of the conventional cell."]}, "run_times": {"relaxation_and_ground_state": ["The learned potential PET-OMat, first guess at the structure, which DFT may not use (40 atoms): 11 s on 4 vCPUs (Intel Xeon).", "r²SCAN+U single point, 21 runs (spin-polarised): from 18 s (40 atoms, 24 k-points, light settings) to 3.3 min (40 atoms, 84 k-points) on 16 vCPUs (Intel Xeon), summing to 18 min.", "r²SCAN+U single point, 3 runs (40 atoms, light settings): from 43 s (20 k-points) to 1.8 min (12 k-points, spin-polarised) on 4 vCPUs (Intel Xeon), summing to 3.8 min.", "r²SCAN+U search for the lowest filling of the orbitals, 2 runs (40 atoms, 6 k-points, spin-polarised, light settings): 2.7 to 11 min each on 4 vCPUs (Intel Xeon).", "r²SCAN+U relaxation (40 atoms, 20 k-points, spin-polarised, 7 steps): 58 s on 16 vCPUs (Intel Xeon).", "r²SCAN+U single point with band energies, 2 runs (40 atoms, 84 k-points, spin-polarised): 1.8 min (bands at 20 k-points) and 3.1 min (bands at 81 k-points) on 16 vCPUs (Intel Xeon).", "Together these used 7.6 vCPU-hours."]}}